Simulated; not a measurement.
{"formula": "Fe7Ge4", "space_group": "P-6m2", "property": "phonon-limited electrical resistivity", "method": {"name": "An attempt at harmonic phonons and their coupling to each spin's electrons by linear response in PBEsol, without spin–orbit coupling", "program": "dft", "known_error": "It leaves out magnons and disorder of the spins, and in our tests it gave 0.24 to 0.79 times the measured resistivities of seven magnets that are ordered at 300 K, and Fe's current a polarisation of 21%, against 77% measured in a film (arXiv:2412.20531)."}, "notes": ["It's in PBEsol since we don't run r²SCAN's linear response on magnets.", "The remaining notes are on the crystal's structure and ground state.", "r²SCAN puts the magnetic metals Cr, Fe and Co too low in energy beside many of their compounds, so one that has been made can seem unstable, most of all where that element is among its competing phases.", "r²SCAN can give a metal moments that are too large, or that the real one lacks, and can choose the wrong order."], "caution": "The crystal's structure or ground state is in some doubt; see the notes after the results.", "structure": {"cell": {"a": 4.08, "c": 10.004}, "sites": [["Fe", "1a", 0, 0, 0], ["Fe", "2h", "1/3", "2/3", 0.1243], ["Fe", "2h", "1/3", "2/3", 0.3719], ["Fe", "2i", "2/3", "1/3", 0.2634], ["Ge", "1e", "2/3", "1/3", 0], ["Ge", "1f", "2/3", "1/3", 0.5], ["Ge", "2g", 0, 0, 0.2519]], "relaxed_in": "r²SCAN", "starting_structure": "a calculated one from the Alexandria database"}, "values": {"resistivity_300K_microohm_cm": null}, "ground_state": {"method": "r²SCAN", "program": "dft", "energy_above_hull_meV_per_atom": 108, "magnetic_order": "ferromagnetic"}, "notes_on_the_results": {"notes": ["No value is given. In PBEsol it has an imaginary harmonic phonon, of 4.8i meV at Γ. In this magnetic order the crystal may distort, or be held by its atoms' own motion, or the functional may be wrong. A mode this small can also come from too few k-points. In that phonon, Fe has 51% of the atoms' mean square displacement and Ge 49%. That displacement is 100% along c. Of the mean square motion between Fe and its nearest neighbours (Ge and Fe), 12% is along the bonds and the rest across them. The run stops at the first phonon past about 2.5i meV, so any that it hadn't reached may be more strongly imaginary. For the linear response, the crystal was first relaxed again in PBEsol, where its volume is 6.0% smaller. The moments within its atoms' spheres are 29% below the ground state's, and its net moment is 12.09 μB per formula unit, against the ground state's 16.26.", "The remaining notes are on the crystal's structure and ground state.", "Another structure of this formula, one from the Materials Project in space group P6_3/mmc, lies 15 meV per atom below the crystal."]}, "run_times": {"this_property": ["PBEsol single point, 2 runs (11 atoms, spin-polarised): 17 s (108 k-points) and 50 s (720 k-points) on 4 vCPUs (Intel Xeon).", "PBEsol relaxation (11 atoms, 324 k-points, spin-polarised, 7 steps): 19 s on 16 vCPUs (Intel Xeon).", "PBEsol DFPT electron–phonon coupling with its ground state and Boltzmann resistivity, stopped early after an imaginary phonon (11 atoms, 486 k-points, 18-point q-mesh, spin-polarised): 6.5 min on 60 vCPUs (Intel Xeon).", "Together these used 6.7 vCPU-hours."]}}